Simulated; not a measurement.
{"formula": "CaCN2", "space_group": "R-3m", "property": "point defect", "of": {"defect": "interstitial Ca"}, "method": {"name": "HSE06 supercell at one k-point, with the atoms held where r²SCAN left them after a search in PBEsol, and corrected for its size", "program": "VASP 6.6.1, with our DFT code for the band gap and the permittivities, and pydefect 0.10.1 for the correction", "known_error": "This sort of defect wasn't checked systematically, but donors' levels deeper than 0.1 eV were 0.3 eV from measured ones on average, and anion vacancies' 0.5 eV."}, "notes": ["Charges from +2 to −4 were calculated, in a supercell of 64 atoms whose images lie 9.8 Å apart. There, at one mean-value k-point, away from Γ, VASP relaxed 15 defect structures with PBEsol, and then, with r²SCAN, the best at each charge that the defect held. A relaxation stops, often at its first step in the second functional, once it is predicted to gain under 4 meV more in the first or 8 meV in the second, and that gain is counted. One that runs out of steps may have up to 50 meV left. The size correction (after Kumagai and Oba) uses a static permittivity of 6.1 to 10.3 by axis.", "VASP then ran HSE06 on six of the defect's structures and on the perfect cell, with the atoms held. Those are the states that were stable in r²SCAN or might become so, and the hybrid hasn't tested any other charge. The valence-band top is the perfect cell's highest level, moved by r²SCAN's step from its k-point to the true top, and the gap of 4.8 eV is HSE06's by our DFT code.", "A charge more negative than 0 would be unusual for this defect, and isn't counted.", "Only its likeliest places were calculated, so a lower one may have been missed. Only the nearest neighbours are listed, so longer bonds may be left out.", "The remaining notes are on the crystal's structure and ground state.", "The gap in r²SCAN is typically 20 to 30% too narrow, by our tests."], "caution": "Some of these results are doubtful; see the notes after them.", "values": {"host_band_gap_eV": 4.82, "stable_charges": [2, 1, 0], "further_charges_may_be_stable": true, "transition_levels": [{"charges": "+2/+1", "above_valence_band_eV": 2.66, "below_conduction_band_eV": 2.16}, {"charges": "+1/0", "above_valence_band_eV": 3.2, "below_conduction_band_eV": 1.62}]}, "structure": {"cell": {"a": 3.683, "c": 14.795}, "sites": [["Ca", "3a", 0, 0, 0], ["C", "3b", 0, 0, 0.5], ["N", "6c", 0, 0, 0.417]], "relaxed_in": "r²SCAN", "starting_structure": "a measured one from the Crystallography Open Database"}, "ground_state": {"method": "r²SCAN", "program": "our DFT code", "energy_above_hull_meV_per_atom": 0, "magnetic_order": "none"}, "notes_on_the_results": {"notes": ["The study in r²SCAN has these doubts. At a charge of −1, but for the move of the conduction-band bottom to HSE06's, electrons are bound hardly more deeply than in the perfect crystal, if at all, and may lie on the host. So that charge isn't counted. Whether a charge more negative than 0 is stable isn't known, since that turns on an energy that this method can't give. The hybrid ran only on its structures, so a level beside a charge of −1 isn't settled here either.", "As the Fermi level rises through the gap, the defect's charge seems to go from +2 to +1, then 0, then −1, then −2. (+2/+1) lies 2.66 eV above the valence-band top and 2.16 eV below the conduction-band bottom. (+1/0) lies 3.20 eV above the valence-band top and 1.62 eV below the conduction-band bottom. (0/−1) isn't settled, and came out 4.14 eV above the valence-band top and 0.68 eV below the conduction-band bottom. (−1/−2) isn't settled, and came out 4.26 eV above the valence-band top and 0.56 eV below the conduction-band bottom.", "Counting from the valence-band top, the study from r²SCAN's energies, in the same gap, has (+2/+1) at 2.49 eV; (+1/0) at 3.03 eV; (0/−1) at 4.00 eV; (−1/−2) at 4.17 eV. Not all of that study's levels are settled.", "At a charge of +2, it has 3 C at 2.34 Å, 6 N at 2.41 to 2.57 Å and 4 Ca at 3.14 to 3.33 Å. At a charge of +1, with one unpaired electron and 32% of the atoms' spin on one Ca, it has 3 C at 2.36 Å, 6 N at 2.46 to 2.50 Å and 1 Ca at 3.01 Å. At a charge of 0, it has 6 N at 2.20 to 2.58 Å and 3 C at 2.38 to 2.45 Å. At a charge of −1, with one unpaired electron and 76% of the atoms' spin on one C and two N, it has 6 N at 2.25 to 2.60 Å and 3 C at 2.41 to 2.51 Å. At a charge of −2, it has 6 N at 2.29 to 2.60 Å and 3 C at 2.40 to 2.56 Å.", "At a charge of −1 or −2 the defect has more electrons than its kind usually holds. The extra electrons may be trapped on the host's atoms beside it, and no run shows whether they would be lower if trapped far away.", "HSE06 often makes so wide a gap too narrow, by a few tenths of an eV or, in the widest, by over 2 eV, so levels may lie further from one edge or both than is given, and one just inside the true gap may be missed."]}, "run_times": {"this_property": ["Our DFT code, r²SCAN single point (4 atoms, 196 k-points): 3 s on 4 vCPUs (AMD EPYC).", "Our DFT code, HSE06 single point with band energies (4 atoms, 108 k-points, bands at 3 k-points): 8 s on 16 vCPUs (AMD EPYC).", "Our DFT code, r²SCAN single point with band energies (4 atoms, 320 k-points, bands at 4 k-points): 5 s on 4 vCPUs (AMD EPYC).", "Our DFT code, r²SCAN DFPT Γ-point phonons, permittivity and Born charges with their ground state (4 atoms, 196 k-points, further k-points of its own for the field's response): 13 s on 4 vCPUs (AMD EPYC).", "pydefect, finite-size charge corrections, 24 runs: 2 to 4 s each on 4 vCPUs, summing to 63 s.", "Its runs, timed or not, include those on the perfect crystal, and the semilocal search for the defect's structures."]}}